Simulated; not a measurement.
{"formula": "Li2CaNb2O7", "space_group": "Imm2", "property": "relaxed structure and formation energy", "method": {"name": "r²SCAN", "program": "dft", "known_error": "On oxides and halides in our tests, it missed measured formation enthalpies by 0.07 eV per atom and volumes by 1% on average. Its competing phases and elements may have used any of our builds. Put on one zero, their energies agreed within 0.13 meV per atom in nine of ten, but about one magnetic run in fifty ended in another state."}, "notes": ["A learned potential took the relaxation's first steps, and DFT finished it. No distortion of lower symmetry was looked for, except any that an order of spins or orbitals brings, so the crystal may be unstable against one.", "The hull is built from a list of measured and predicted phases of these elements, in the same method. Most of those were relaxed by a learned potential and then loosely by DFT, which in a few left the potential's cell as it was.", "In our tests the cohesive energies of 22 transition metals missed by 0.4 eV per atom on average, and a compound carries its elements' errors in proportion.", "A label such as O1 counts that element's sites, in the structure's order.", "The formation energy is relative to bcc Li, fcc Ca, bcc Nb and O₂ molecules.", "Our list of phases has no other structure of this formula, so none was compared.", "The gap in r²SCAN is typically 20 to 30% too narrow, by our tests."], "structure": {"cell": {"a": 3.916, "b": 17.83, "c": 4.018}, "sites": [["Li", "4d", 0, 0.2533, 0], ["Ca", "2a", 0, 0, 0.415], ["Nb", "4d", 0, 0.3855, 0.4672], ["O", "2b", 0, 0.5, 0.5395], ["O", "4d", 0, 0.1021, 0.0133], ["O", "4d", 0, 0.281, 0.5058], ["O", "4d", 0, 0.3956, 0.004]], "relaxed_in": "r²SCAN", "before_relaxation": {"source": "a calculated one from the Alexandria database", "space_group": "Imm2", "cell": {"a": 3.963, "b": 18.109, "c": 4.117}, "sites": [["Li", "4d", 0, 0.2561, 0], ["Ca", "2a", 0, 0, 0.3962], ["Nb", "4d", 0, 0.3859, 0.4629], ["O", "2b", 0, 0.5, 0.5516], ["O", "4d", 0, 0.1014, 0.0169], ["O", "4d", 0, 0.2815, 0.5077], ["O", "4d", 0, 0.3944, 0.0074]]}}, "values": {"formation_energy_eV_per_atom": -2.889, "energy_above_hull_meV_per_atom": 39, "cohesive_energy_eV_per_atom": 6.05, "band_gap_eV": 2.8, "gap_is_direct": false, "least_direct_gap_eV": 3.4, "density_g_per_cm3": 4.16, "volume_Å3_per_atom": 11.69, "magnetic_order": "none", "dimensions_of_bonding": 3, "is_polar": true, "nearest_neighbours_Å": {"Nb–O": 1.87, "Li–O": 2.05, "Ca–O": 2.43}, "neighbours": {"Li": "6 O (4 at 2.05 to 2.09 and 2 at 2.54 to 2.70 Å)", "Ca": "12 O at 2.43 to 3.18 Å [CaO₁₂ cuboctahedron]", "Nb": "6 O at 1.87 to 2.16 Å [NbO₆ octahedron, uneven bonds, angles 77 to 100°]", "O1": "2 Nb at 2.06 Å (164° apart) and 4 Ca (2 at 2.47 and 2 at 3.18 Å)", "O2": "2 Nb at 1.98 Å (163° apart), 2 Ca at 2.43 and 3.02 Å and 1 Li at 2.70 Å", "O3": "1 Nb at 1.87 Å and 4 Li (3 at 2.05 and 1 at 2.09 Å)", "O4": "2 Nb at 1.87 and 2.16 Å (170° apart), 1 Li at 2.54 Å and 2 Ca at 2.73 Å"}, "shortest_distances_of_other_pairs_Å": {"Li–Li": 2.81, "Li–Nb": 3.01, "Ca–Nb": 3.35, "Ca–Ca": 3.92, "Nb–Nb": 3.92}, "lowest_mixture_of_other_formulas": [{"formula": "Li3NbO4", "space_group": "I-43m", "share_of_atoms": 0.444, "formation_energy_eV_per_atom": -2.628, "structure_is_from": "the Materials Project"}, {"formula": "Ca2Nb2O7", "space_group": "P2_1", "share_of_atoms": 0.306, "formation_energy_eV_per_atom": -3.2, "structure_is_from": "the Materials Project"}, {"formula": "CaNb2O6", "space_group": "Pbcn", "share_of_atoms": 0.25, "formation_energy_eV_per_atom": -3.127, "structure_is_from": "the Materials Project"}], "energy_above_that_mixture_meV_per_atom": 39}, "notes_on_the_results": {"notes": ["Through its 6 O, Li shares edges with 4 Li and 4 Nb, and corners with 4 Li (Li–O–Li 145 to 152°) and 4 Ca. Through its 12 O, Ca shares faces with 4 Ca and 8 Nb, and corners with 8 Li and 4 Ca. Through its 6 O, Nb shares faces with 4 Ca, edges with 4 Li, and corners with 5 Nb (Nb–O–Nb 163 to 170°).", "No moments survive from a start with parallel spins.", "The band gap is indirect, from the zone-boundary point k = (0.5, 0, 0.5) to the zone-boundary point k = (0, 1, 0). The least direct gap lies at Γ. Here k is in the reciprocal axes of the conventional cell."]}, "run_times": {"relaxation_and_ground_state": ["The learned potential PET-MAD, first guess at the structure, which DFT may not use (12 atoms): 21 s on 4 vCPUs (AMD EPYC).", "r²SCAN single point, 2 runs (12 atoms): 12 s (64 k-points, spin-polarised) and 23 s (320 k-points) on 4 vCPUs (Intel Xeon).", "r²SCAN relaxation (12 atoms, 64 k-points, 7 steps): 16 s on 4 vCPUs (Intel Xeon).", "r²SCAN single point with band energies, 3 runs (12 atoms, 64 k-points): from 10 s (bands at 23 k-points) to 36 s (bands at 96 k-points) on 4 vCPUs (Intel Xeon), summing to 58 s.", "Together these used 8.7 vCPU-minutes."]}}